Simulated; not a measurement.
{"formula": "NbOF3", "space_group": "Cmcm", "property": "relaxed structure and formation energy", "method": {"name": "r²SCAN+rVV10", "program": "dft", "known_error": "On layered crystals in our tests, it missed measured formation enthalpies by 0.08 eV per atom and volumes by 1.9% on average; but in 131 F-rich crystals, r²SCAN+rVV10, mostly without a U, made every volume smaller than the measured one, by 6% on average. Its competing phases and elements may have used any of our builds. Put on one zero, their energies agreed within 0.13 meV per atom in nine of ten, but about one magnetic run in fifty ended in another state."}, "notes": ["A learned potential took the relaxation's first steps, and DFT finished it. No distortion of lower symmetry was looked for, except any that an order of spins or orbitals brings, so the crystal may be unstable against one.", "The hull is built from a list of measured and predicted phases of these elements, in the same method. Most of those were relaxed by a learned potential and then loosely by DFT, which in a few left the potential's cell as it was.", "In our tests the cohesive energies of 22 transition metals missed by 0.4 eV per atom on average, and a compound carries its elements' errors in proportion.", "A label such as F1 counts that element's sites, in the structure's order.", "The formation energy is relative to bcc Nb, O₂ molecules and F₂ molecules.", "In a wide-gap oxide of Ti, V, Nb, Ta, Mo or W, the gap in r²SCAN+rVV10 is typically 0 to 15% below the measured edge of absorption, by our tests."], "structure": {"cell": {"a": 8.184, "b": 5.575, "c": 5.615}, "sites": [["Nb", "4c", 0, 0.2236, 0.25], ["O", "4a", 0, 0, 0], ["F", "4b", 0, 0.5, 0], ["F", "8g", 0.224, 0.2902, 0.25]], "relaxed_in": "r²SCAN+rVV10", "before_relaxation": {"source": "a calculated one from the Open Quantum Materials Database", "space_group": "Cmcm", "cell": {"a": 7.98, "b": 5.582, "c": 5.624}, "sites": [["Nb", "4c", 0, 0.225, 0.25], ["O", "4a", 0, 0, 0], ["F", "4b", 0, 0.5, 0], ["F", "8g", 0.2335, 0.2942, 0.25]]}}, "values": {"formation_energy_eV_per_atom": -3.289, "energy_above_hull_meV_per_atom": 0, "cohesive_energy_eV_per_atom": 5.75, "band_gap_eV": 3.05, "gap_is_direct": true, "least_direct_gap_eV": 3.05, "density_g_per_cm3": 4.3, "volume_Å3_per_atom": 12.81, "magnetic_order": "none", "dimensions_of_bonding": 2, "is_polar": false, "nearest_neighbours_Å": {"Nb–F": 1.87, "Nb–O": 1.88}, "neighbours": {"Nb": "4 F (2 at 1.87 and 2 at 2.08 Å) and 2 O at 1.88 Å [NbF₄O₂ octahedron, uneven bonds, angles 82 to 98°]", "O": "2 Nb at 1.88 Å (180° apart)", "F1": "2 Nb at 2.08 Å (180° apart)", "F2": "1 Nb at 1.87 Å"}, "shortest_distances_of_other_pairs_Å": {"Nb–Nb": 3.75}, "lowest_mixture_of_other_formulas": [{"formula": "NbF5", "space_group": "C2/m", "share_of_atoms": 0.6, "formation_energy_eV_per_atom": -3.36, "structure_is_from": "the Materials Project"}, {"formula": "NbO2F", "space_group": "P3_121", "share_of_atoms": 0.4, "formation_energy_eV_per_atom": -3.109, "structure_is_from": "our own calculations"}], "energy_above_that_mixture_meV_per_atom": -29}, "notes_on_the_results": {"notes": ["Through its 2 O and 4 F, Nb shares corners with 4 Nb (Nb–O/F–Nb 180°).", "The strongest bonds, judged by their lengths, form layers, and the shortest contact between those is F–F at 2.82 Å.", "Another structure of this formula, one from the Materials Project in space group P2_12_12_1, lies 4 meV per atom above the crystal, which counts as a tie, and has nearly the same volume.", "The relaxed crystal is itself among the listed phases, one from our own calculations.", "No moments survive from a start with parallel spins.", "The band gap is direct, at the zone-boundary point k = (1, 0, 0). Here k is in the reciprocal axes of the conventional cell."]}, "run_times": {"relaxation_and_ground_state": ["The learned potential PET-MAD, first guess at the structure, which DFT may not use (10 atoms): 16 s on 4 vCPUs (Intel Xeon).", "r²SCAN+rVV10 single point (10 atoms, 72 k-points, spin-polarised): 8 s on 4 vCPUs (AMD EPYC).", "r²SCAN+rVV10 relaxation (10 atoms, 72 k-points, 8 steps): 11 s on 4 vCPUs (AMD EPYC).", "r²SCAN+rVV10 relaxation (10 atoms, 300 k-points, 2 steps): 7 s on 16 vCPUs (AMD EPYC).", "r²SCAN+rVV10 single point with band energies, 2 runs (10 atoms, 72 k-points): 6 s (bands at 4 k-points) and 13 s (bands at 92 k-points) on 4 vCPUs (AMD EPYC).", "Together these used 5.5 vCPU-minutes."]}}